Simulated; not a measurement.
{"material": "amorphous Ti₆₂Hf₂₄Lu₁₄ oxide", "nominal_atomic_percent": {"Hf": 8.19, "Lu": 4.78, "O": 65.87, "Ti": 21.16}, "how_its_cells_were_made": "The learned potential PET-MAD-S 1.6 cooled 6 melts of about 99 atoms (starting temperature 3000 to 4200 K) at 67 to 93 K/ps, with its pressure corrected to DFT's, to 45% of their starting temperature, and then to 300 K in a few ps. VASP, in r²SCAN+rVV10 without spin, then relaxed each glass's atoms and volume at 0 K. Springs kept the hot anions from pairing. So fast a quench leaves more disorder than a real glass has, and the composition may really crystallise or unmix.", "cell": "Number 2 of 6. One cell's values scatter about the glass's.", "atoms_in_the_cell": {"Hf": 8, "Lu": 6, "O": 67, "Ti": 21}, "structure": {"method": "A learned potential's quench, last relaxed in r²SCAN+rVV10 by our DFT code.", "cubic_cell_side_angstrom": 10.529, "positions_angstrom": {"Hf": [[5.05, 5.39, 5.39], [7.76, 2.91, 0.93], [1.13, 5.31, 4.6], [10.04, 8.17, 9.89], [7.15, 9.12, 1.95], [2.86, 3.9, 9.75], [0.03, 2.61, 3.65], [10.12, 7.93, 6.34]], "Lu": [[3.35, 2.84, 4.78], [2.85, 8.01, 4.87], [7.14, 8.27, 8.24], [9.19, 0.71, 8.54], [9.37, 4.71, 8.8], [2.33, 0.16, 9.79]], "O": [[2.6, 1.97, 6.59], [7.02, 2.46, 8.31], [1.0, 9.18, 5.49], [8.63, 10.39, 2.68], [9.78, 4.26, 0.36], [1.89, 2.24, 9.23], [7.38, 4.91, 1.95], [2.36, 9.83, 7.77], [3.12, 0.88, 1.26], [8.92, 1.42, 0.2], [3.43, 7.59, 7.01], [5.03, 7.31, 4.72], [0.66, 3.53, 5.53], [1.33, 6.74, 5.98], [7.11, 10.36, 8.9], [8.26, 0.88, 6.56], [7.52, 4.29, 9.96], [9.05, 6.65, 1.51], [5.77, 3.44, 5.39], [0.87, 7.45, 8.43], [2.04, 3.77, 3.32], [7.39, 6.98, 6.41], [5.09, 8.17, 8.88], [0.49, 1.42, 2.04], [9.28, 8.87, 8.01], [3.7, 6.53, 1.46], [9.96, 1.02, 4.63], [10.26, 4.77, 3.04], [0.44, 0.87, 7.21], [4.49, 1.28, 3.7], [5.55, 1.24, 6.69], [7.01, 1.53, 4.58], [8.67, 2.78, 2.79], [6.07, 1.85, 0.1], [0.18, 10.14, 9.93], [8.42, 6.8, 9.52], [4.57, 4.55, 3.48], [8.65, 8.99, 5.33], [4.55, 3.25, 8.84], [1.91, 6.64, 3.24], [9.85, 2.8, 8.13], [8.49, 3.48, 5.27], [7.14, 5.33, 4.4], [7.47, 7.63, 3.33], [5.64, 5.66, 10.01], [1.8, 4.7, 0.82], [2.96, 9.13, 2.99], [3.23, 6.03, 9.31], [6.25, 2.62, 2.35], [5.93, 9.15, 6.54], [6.46, 9.74, 4.07], [1.49, 4.56, 8.15], [7.61, 4.48, 7.39], [3.09, 5.01, 5.55], [5.64, 10.33, 1.6], [5.26, 5.41, 7.37], [4.33, 0.11, 8.94], [0.8, 7.12, 0.61], [0.87, 9.51, 1.8], [3.95, 3.46, 1.01], [1.89, 1.16, 4.24], [9.7, 5.95, 7.09], [3.09, 8.6, 0.16], [9.62, 6.43, 4.7], [6.31, 7.61, 0.77], [8.66, 9.16, 0.53], [3.7, 9.97, 5.66]], "Ti": [[2.15, 6.39, 7.78], [1.8, 0.23, 6.2], [4.95, 1.43, 1.65], [2.25, 7.91, 1.67], [7.06, 3.4, 3.83], [0.19, 5.39, 1.31], [7.3, 6.03, 0.41], [8.48, 6.11, 3.15], [5.34, 0.36, 5.08], [1.04, 2.73, 7.43], [6.66, 8.13, 5.11], [5.97, 4.34, 8.62], [8.39, 5.31, 6.0], [7.24, 2.4, 6.45], [9.84, 0.14, 1.24], [8.44, 0.2, 4.71], [4.43, 7.18, 10.31], [4.14, 9.24, 7.54], [2.05, 0.24, 2.63], [5.86, 1.11, 8.89], [3.35, 4.72, 2.16]]}}, "density": {"method": "The volume that VASP's r²SCAN+rVV10 gave after the learned potential's quench.", "known_error": "It was 4% from the measured density (root mean square) in 45 oxide glasses and dense films.", "g_per_cm3": 6.48}, "thermal_conductivity": {"method": "Calculated by the harmonic theory of Allen and Feldman, in r²SCAN+rVV10 without spin, by our plane-wave PAW DFT code. That relaxed the cell's atoms again at its volume, to 0.003 eV/Å, and found its force constants by perturbation theory, at 500 eV and Γ. They were interpolated to 4×4×4 wavevectors, with the long-ranged forces of the Born charges. A mode's diffusivity sums its couplings to the others by the heat flux, and we gave that sum's delta function a Gaussian's standard deviation of 1.2 meV, which is four spacings of the lower half of the modes. The modes have Bose–Einstein statistics, and the structure is frozen at every temperature. Anharmonicity, the long free paths of sound waves, any electrons' heat and a film's interfaces are left out.", "known_error": "It usually reads low, and it failed its check on films. For about 55 bulk oxide glasses at room temperature, it gave a median 0.8 of the measured value, and 0.65 to 1.1 for eight in ten. About a quarter of those were measured as diffusivities, which we multiplied by our own heat capacities. For 19 oxide and nitride films the median was 0.8 too, but that range was 0.5 to 1.6, and it predicted the changes between one laboratory's films no better than assuming none. In–Zn and In–Ga–Zn oxides read 0.45 to 0.75, and no oxide of Hf or Zr could be checked. Other temperatures are nearly unchecked, and the cold values can be much lower still, as Si₃N₄'s was at 100 K.", "at_300_k_w_per_m_k": 0.959, "along_x_y_and_z_at_300_k_w_per_m_k": [0.895, 1.01, 0.971], "by_temperature_w_per_m_k": {"100 K": 0.404, "150 K": 0.607, "200 K": 0.763, "250 K": 0.877, "300 K": 0.959, "400 K": 1.06, "500 K": 1.12, "600 K": 1.15}}, "dielectric_response": {"method": "Perturbation theory in r²SCAN+rVV10 by our DFT code, on a shifted 2×2×2 mesh, with the ions' part from the harmonic modes at Γ. One soft mode can dominate that part in a cell.", "known_error": "These weren't themselves checked against measurements. In 356 oxide cells both constants were a median 2% above those of a method in VASP, whose static constant erred by about 25% against measured oxides. That one was 1.6 to 1.8 times too high for five of nine films with much La or Zr, and only 0.4 to 0.6 of the four highest measured constants, those of Nb₂O₅, SrTa₂O₆, LaLuO₃ and a bismuth borate.", "electronic_dielectric_constant": 5.17, "static_dielectric_constant": 28.8, "mean_born_charges_e": {"Hf": 5.4, "Lu": 4.03, "O": -2.6, "Ti": 5.08}}, "run_times": ["r²SCAN+rVV10 relaxation, perturbation theory with a field and Allen–Feldman sums in our DFT code (102 atoms): 846 s on 16 vCPUs (AMD EPYC)."]}